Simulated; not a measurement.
{"subject": "4H-SiC with N on 6.25% of the C sites (3.0×10²¹ cm⁻³)", "series": ["Dopants on 6.25% of the C sites of 4H-SiC (3.0×10²¹ cm⁻³)", "N on C in 4H-SiC"], "host": {"name": "4H-SiC", "space_group": "P6_3mc", "conventional_vectors_ang": {"a": [1.539, -2.665, 0.0], "b": [-3.078, 0.0, 0.0], "c": [0.0, 0.0, -10.077]}, "about": "Its lattice was relaxed beforehand in our DFT code, with r²SCAN.", "conduction_edge_at": "M", "valence_edge_at": "Γ"}, "cell": {"about": "One neutral dopant in a periodic cell with the undoped lattice, so the dopants form an ordered array, all of them substitutional, with no pairs, clusters or compensating defects. It doesn't show whether so much can be dissolved, or how much of it would be active in a real sample. In particular, one neutral dopant can't form a negative DX centre by taking another's electron.", "formula": "Si16C15N", "nearest_dopants_apart_ang": 6.2, "vectors_ang": [[6.156, 0.0, 0.0], [-3.078, 5.331, 0.0], [0.0, 0.0, 10.077]]}, "structure": {"method": "r²SCAN in VASP 6.6.1 (our patched build), on a k-mesh of 4×4×4, shifted off Γ, with our own optimiser. PBEsol first relaxed 12 starts with no symmetry in a cell of 72 atoms: the dopant on each of the 2 distinct sites, and on the best one or two, with its neighbours moved out or in, with a bond broken in either of two ways, and shaken. r²SCAN then relaxed the lowest few there, each with the symmetry that it nearly had, and the best once more with no symmetry and a bond stretched. The lowest, and up to three others that might be lower at this concentration, were then relaxed in this cell. A form with less symmetry is taken only if it's lower by about 0.03 eV. In r²SCAN, a dopant whose valence differs from the replaced atom's began with a moment, and unless one is given lost it, or was lower without it. A hybrid's own relaxation, which wasn't run, might trap a carrier that this leaves free. On a k-mesh of 6×6×6, shifted off Γ, the best form's forces were large, so it was relaxed again there. The other forms' energies are from before that, on the first mesh.", "site": "C 2a, beside 4 Si (quasi-cubic)", "point_group": "3m", "keeps_the_site's_symmetry": true, "dopant's_move_ang": 0.0, "bonds_ang": ["Si 1.899", "Si 1.928", "Si 1.928", "Si 1.928"], "the_replaced_atom's_bonds_ang": ["Si 1.886", "Si 1.886", "Si 1.886", "Si 1.889"], "atoms_near_the_dopant_ang": ["N 0.000 0.000 0.000", "Si 0.000 0.000 -1.899", "Si -1.573 -0.908 0.646", "Si 1.573 -0.908 0.646", "Si 0.000 1.817 0.646", "C 0.000 -1.770 -2.494", "C -1.533 0.885 -2.494", "C 1.533 0.885 -2.494", "C -1.532 -0.885 2.518", "C 1.532 -0.885 2.518", "C 0.000 1.769 2.518"], "other_forms": [{"energy_over_it_eV": 0.05, "site": "C 2b, beside 4 Si (hexagonal)", "point_group": "3m", "keeps_the_site's_symmetry": true, "dopant's_move_ang": 0.0, "bonds_ang": ["Si 1.908", "Si 1.927", "Si 1.927", "Si 1.927"]}], "notes": ["Another site or form lies close, and the other methods might prefer it."]}, "lattice_strain": {"method": "r²SCAN in VASP 6.6.1 (our patched build): the doped cell's stress, less the undoped cell's and corrected for the plane waves' cutoff and the forces left on its atoms, over the host's stiffness. This is the strain that would free the cell, to first order, averaged over the dopant's orientations. It includes the free carriers' own effect. The bands below are at the undoped lattice, and the gap's further change is the undoped host's under this strain, in r²SCAN.", "known_error": "Against measured lattices, for 17 dopants in Si, Ge, diamond, GaAs, GaSb and two oxides, the median error in the strain over the dopants' density was 0.25 Å³, or 9%, with every sign right, which passed our check. In those oxides, Nb's in SrTiO₃ was 1% too large, and Sn's in In₂O₃ 37% too small. It has no layered host.", "mean_linear_strain_percent": -0.176, "by_axis_percent": {"across c": -0.17, "along c": -0.189}, "linear_strain_over_the_dopants'_density_ang3": -0.58, "gap's_further_change_eV": 0.004}, "bands": {"method": "Each method is a self-consistent run in VASP 6.6.1 (our patched build) on the structure above, with a Gaussian smearing of 0.08 eV and no spin–orbit coupling. Our own script unfolds its orbitals by projecting them on the host's Bloch states. A doped cell's band edge is where most of the weight of the host's edge state has gone, so the dopant's own states may lie in the gap beyond it. Where the dopant splits degenerate states, an edge or valley is the mean of those that fold onto one k-point of the cell. Changes are from the same cell with no dopant, and an edge's own shift is against the mean potential at the cores of the host's atoms beyond the dopant's neighbours. A share on an atom is that of the weight within all the atoms' spheres. Carriers count as free where over half of their orbital (or 35%, if that gives a whole number of them) lies on the host's few states nearest the edge, or nearly all on its nearest dozen, and the edge itself holds some. Two filled orbitals that share one such state evenly count as one. The plane waves reach 430 eV, with the PAW files C_GW, N_GW and Si_GW. The undoped host's Fermi surface for that many carriers comes from fine k-meshes of its primitive cell, in the same method, at 0 K, and gives the rigid bands' values. The unfolded band's shift and slope at 4 pairs of k-points then give the values with the dopant, and those with the same carriers in a uniform background in its place. Those points lie away from the array's Bragg planes, on HSE06's surface for the nearest of 0.5, 1, 2 or 3 carriers in the cell. An ordered array also slows an orbital just by mixing in the host's states that it folds nearby, as a random alloy wouldn't. So the slope is divided by that which the same mixture of up to 14 of the nearest would have in the rigid bands. The Fermi level and the edges keep the array's repulsion between those states, except among nearly level ones, whose mean is taken. The optical mass is ne²/ε₀ωp², with ωp unscreened, so a measured plasma edge lies lower by about √ε∞. It has no enhancement by phonons. None of these functionals has the carriers' dynamical screening, which narrows a real doped crystal's gap, and only the hybrid has part of their exchange.", "known_error": "The masses missed our check against measured plasma energies: for 10 pairs of host and dopant, HSE06's median error was 32%, and the meta-GGAs' 19 to 34%. In HSE06, Mo in In₂O₃ got no mass, and counts as a miss. P in Ge was within 1%, Sn in In₂O₃ about 10% too light, C in GaAs 45% too heavy, and Nb in SrTiO₃ 65% too light. Two labs' masses for Al in ZnO themselves differ by a factor of 1.8. The rise of the absorption edge, or of the Fermi level over the valence edge, missed our check: for 10 donors in oxides and GaN, HSE06's was always above the measured one, by a median of 0.24 eV, or 82%, and the meta-GGAs' by 0.23 to 0.29 eV. It had the right order in 39 of the 41 pairs of one lab's samples that differ by over 0.05 eV. The gap's narrowing by carriers missed our check: for Si in β-Ga₂O₃ and Zn in GaAs, HSE06 gave only about 12% of that inferred from measurements, and the meta-GGAs about 5%. In our tests on F in ZnO and Al in Si, a cutoff of 620 eV with finer grids moved the meta-GGAs' change of gap, Fermi level and mass by at most 1%. For Al in 54 atoms of Si, a finer k-mesh moved HSE06's by 3%, 1% and under 1%. The array's shape matters. For 147 dopants in two shapes of cell, scaled to one concentration, r²SCAN's change of gap differed by a median of 0.012 eV (28% of it), and for one in ten by over 0.04 eV, or more than its own size. Between two shapes of cell, for 120 donors and acceptors in r²SCAN, the dopant's effect on the Fermi level differed by a median of 0.006 eV (2% of its depth), and for one in ten by over 0.04 eV (9%). Its effect on the mass differed by under 4% of the mass for nine in ten.", "HSE06, a screened hybrid": {"k_mesh": "3×3×3, through Γ", "spin": "It was run without spin.", "outcome": "Each dopant gives 1 free electron to the host's conduction band, or 3.0×10²¹ cm⁻³.", "undoped_gap_eV": 3.137, "conduction_edge": {"note": "It isn't well defined, since the dopant spreads its weight over levels that lie well apart.", "split_between": [{"shift_eV": -1.017, "weight_percent": 25}, {"shift_eV": -0.098, "weight_percent": 57}, {"shift_eV": 0.095, "weight_percent": 15}]}, "valence_edge": {"shift_eV": -0.081, "weight_kept_percent": 91, "on_the_dopant_percent": 0.9}, "free_electrons": {"undoped_in_a_uniform_background": {"gap_change_eV": -0.092, "fermi_level_above_the_conduction_edge_eV": 0.561, "optical_mass_in_electron_masses": 0.481, "unscreened_plasma_energy_eV": 2.94}, "undoped_with_rigid_bands": {"fermi_level_above_the_conduction_edge_eV": 0.547, "optical_mass_in_electron_masses": 0.496, "optical_mass_by_axis": {"across c": 0.376, "along c": 1.36}, "unscreened_plasma_energy_eV": 2.9, "states_at_the_fermi_level_per_eV_cm3": 1.1e+22}}, "notes": ["We couldn't follow the unfolded band at the sampled k-points, where the dopant mixes strongly with it or another band crosses it, so it's given no Fermi level or mass."]}, "r²SCAN, a meta-GGA": {"k_mesh": "6×6×6, shifted off Γ", "spin": "It was run without spin.", "outcome": "Each dopant gives 1 free electron to the host's conduction band, or 3.0×10²¹ cm⁻³.", "undoped_gap_eV": 2.605, "conduction_edge": {"note": "It isn't well defined, since the dopant spreads its weight over levels that lie well apart.", "split_between": [{"shift_eV": -0.857, "weight_percent": 25}, {"shift_eV": -0.024, "weight_percent": 63}, {"shift_eV": 0.149, "weight_percent": 8}]}, "valence_edge": {"shift_eV": -0.083, "weight_kept_percent": 92, "on_the_dopant_percent": 0.9}, "free_electrons": {"undoped_in_a_uniform_background": {"gap_change_eV": -0.027, "fermi_level_above_the_conduction_edge_eV": 0.546, "optical_mass_in_electron_masses": 0.507, "unscreened_plasma_energy_eV": 2.87}, "undoped_with_rigid_bands": {"fermi_level_above_the_conduction_edge_eV": 0.545, "optical_mass_in_electron_masses": 0.508, "optical_mass_by_axis": {"across c": 0.387, "along c": 1.36}, "unscreened_plasma_energy_eV": 2.86, "states_at_the_fermi_level_per_eV_cm3": 1.1e+22}, "rigid_bands'_change_with_spin_orbit_coupling": {"fermi_level's_depth_eV": 0.0, "optical_mass_percent": 0}}, "notes": ["We couldn't follow the unfolded band at the sampled k-points, where the dopant mixes strongly with it or another band crosses it, so it's given no Fermi level or mass."]}, "TASK, a meta-GGA made for band gaps": {"k_mesh": "6×6×6, shifted off Γ", "spin": "It was run without spin.", "outcome": "Each dopant gives 1 free electron to the host's conduction band, or 3.0×10²¹ cm⁻³.", "undoped_gap_eV": 2.955, "conduction_edge": {"note": "It isn't well defined, since the dopant spreads its weight over levels that lie well apart.", "split_between": [{"shift_eV": -0.92, "weight_percent": 26}, {"shift_eV": -0.047, "weight_percent": 65}]}, "valence_edge": {"shift_eV": -0.089, "weight_kept_percent": 92, "on_the_dopant_percent": 0.9}, "free_electrons": {"undoped_in_a_uniform_background": {"gap_change_eV": -0.077, "fermi_level_above_the_conduction_edge_eV": 0.613, "optical_mass_in_electron_masses": 0.488, "unscreened_plasma_energy_eV": 2.92}, "undoped_with_rigid_bands": {"fermi_level_above_the_conduction_edge_eV": 0.608, "optical_mass_in_electron_masses": 0.489, "optical_mass_by_axis": {"across c": 0.375, "along c": 1.25}, "unscreened_plasma_energy_eV": 2.92, "states_at_the_fermi_level_per_eV_cm3": 1.1e+22}}, "notes": ["We couldn't follow the unfolded band at the sampled k-points, where the dopant mixes strongly with it or another band crosses it, so it's given no Fermi level or mass."]}, "LAK, a meta-GGA made for gaps and bonding": {"k_mesh": "6×6×6, shifted off Γ", "spin": "It was run without spin.", "outcome": "Each dopant gives 1 free electron to the host's conduction band, or 3.0×10²¹ cm⁻³.", "undoped_gap_eV": 3.008, "conduction_edge": {"note": "It isn't well defined, since the dopant spreads its weight over levels that lie well apart.", "split_between": [{"shift_eV": -0.942, "weight_percent": 25}, {"shift_eV": -0.04, "weight_percent": 63}, {"shift_eV": 0.122, "weight_percent": 9}]}, "valence_edge": {"shift_eV": -0.084, "weight_kept_percent": 93, "on_the_dopant_percent": 1.0}, "free_electrons": {"undoped_in_a_uniform_background": {"gap_change_eV": -0.08, "fermi_level_above_the_conduction_edge_eV": 0.541, "optical_mass_in_electron_masses": 0.516, "unscreened_plasma_energy_eV": 2.84}, "undoped_with_rigid_bands": {"fermi_level_above_the_conduction_edge_eV": 0.533, "optical_mass_in_electron_masses": 0.521, "optical_mass_by_axis": {"across c": 0.397, "along c": 1.38}, "unscreened_plasma_energy_eV": 2.83, "states_at_the_fermi_level_per_eV_cm3": 1.1e+22}}, "notes": ["We couldn't follow the unfolded band at the sampled k-points, where the dopant mixes strongly with it or another band crosses it, so it's given no Fermi level or mass."]}, "agreement": "The methods agree on the number of free carriers."}, "run_times": ["PBEsol relaxation of a doped cell in VASP, 12 runs (72 atoms): 187 to 567 s each on 8 vCPUs (AMD EPYC, Intel Xeon).", "r²SCAN relaxation of a doped cell in VASP, 3 runs (72 atoms): 398 to 1,797 s each on 32 vCPUs (AMD EPYC, Intel Xeon).", "r²SCAN relaxation of a doped cell in VASP, 2 runs (32 atoms): 373 to 374 s each on 8 vCPUs (AMD EPYC).", "r²SCAN bands of the doped cell in VASP, 2 runs (32 atoms): 294 to 313 s each on 16 vCPUs (AMD EPYC).", "r²SCAN stress of the doped cell in VASP, 2 runs (32 atoms): 398 to 664 s each on 8 vCPUs (AMD EPYC, Intel Xeon).", "r²SCAN stress of the undoped cell in VASP (32 atoms): 356 s on 8 vCPUs (AMD EPYC).", "r²SCAN relaxation of a doped cell in VASP (32 atoms): 379 s on 16 vCPUs (AMD EPYC).", "r²SCAN bands of the undoped cell in VASP (32 atoms): 197 s on 16 vCPUs (AMD EPYC).", "r²SCAN bands of the undoped cell with carriers in a uniform background in VASP (32 atoms): 223 s on 16 vCPUs (Intel Xeon).", "TASK bands of the doped cell in VASP (32 atoms): 267 s on 16 vCPUs (AMD EPYC).", "TASK bands of the undoped cell in VASP (32 atoms): 255 s on 16 vCPUs (AMD EPYC).", "TASK bands of the undoped cell with carriers in a uniform background in VASP (32 atoms): 181 s on 16 vCPUs (AMD EPYC).", "LAK bands of the doped cell in VASP (32 atoms): 251 s on 16 vCPUs (AMD EPYC).", "LAK bands of the undoped cell in VASP (32 atoms): 255 s on 16 vCPUs (AMD EPYC).", "LAK bands of the undoped cell with carriers in a uniform background in VASP (32 atoms): 226 s on 16 vCPUs (AMD EPYC).", "HSE06 bands of the doped cell in VASP (32 atoms): 945 s on 32 vCPUs (Intel Xeon).", "HSE06 bands of the undoped cell in VASP (32 atoms): 1,070 s on 32 vCPUs (Intel Xeon).", "HSE06 bands of the undoped cell with carriers in a uniform background in VASP (32 atoms): 772 s on 32 vCPUs (AMD EPYC)."]}